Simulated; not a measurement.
{"formula": "SnICl", "space_group": "Pnma", "property": "Seebeck coefficient against doping and temperature", "of": {"carriers": "electrons"}, "method": {"name": "Boltzmann equation at a constant relaxation time, on HSE06's bands with spin–orbit coupling, as our own script fitted them to its levels and r²SCAN's", "program": "The DFT code and BoltzTraP2 26.3.1", "known_error": "In our only tests with gaps over 1 eV in r²SCAN, on three oxides and TiCoSb, whose gaps reach 2.2 eV, it fell short of all 14 measured coefficients, typically by a third. Our checks add no k-points between the lines that a note describes, so a value can occasionally be off by several times what they show, above all where many bands cross near an edge, as in a supercell."}, "notes": ["Each mass is that of one parabolic band with as many electrons and the same conductivity or Seebeck coefficient.", "The values without an axis are for grains of all orientations side by side.", "While one sign of carrier conducts, the coefficient depends on how the relaxation time changes with energy, and not on its length. The second set of values has scattering in proportion to the density of states, which in doped crystals missed measurements by more, nearly always falling short, and sometimes had the wrong sign.", "The highest power factor is sought among the dopings of 10¹⁷ to 10²¹ per cm³ that give the coefficient the carriers' own sign, and leave the Fermi level within 0.5 eV of the gap.", "Doping only moves the Fermi level in the static crystal's bands, which is crude at 10²¹ per cm³. Phonon drag and polarons are left out, and whether the crystal can be so doped or so heated isn't calculated.", "The remaining notes are on the crystal's structure and ground state.", "The gap of a halide in r²SCAN+rVV10 is typically 25 to 35% too narrow, by our tests.", "With spin–orbit coupling a gap in r²SCAN+rVV10 is usually too narrow, so it needn't be nearer the real one than the gap without."], "values": {"net_doping_per_cm3": [1e+18, 1e+19, 1e+20, 1e+21], "seebeck_coefficient_microvolt_per_K": {"300 K": [-519, -322, -138, -45], "600 K": [-610, -412, -222, -81], "900 K": [-668, -470, -276, -110]}, "seebeck_coefficient_with_scattering_by_density_of_states_microvolt_per_K": {"300 K": [-483, -285, -98, -3], "600 K": [-553, -355, -161, -23], "900 K": [-601, -403, -208, -48]}, "seebeck_coefficient_by_axis_microvolt_per_K": {"a": {"300 K": [-542, -344, -154, -75], "600 K": [-643, -445, -255, -121], "900 K": [-713, -515, -321, -151]}, "b": {"300 K": [-519, -321, -138, -38], "600 K": [-608, -410, -219, -72], "900 K": [-662, -464, -270, -99]}, "c": {"300 K": [-514, -316, -130, -51], "600 K": [-603, -405, -216, -90], "900 K": [-667, -469, -277, -119]}}, "conductivity_over_relaxation_time_1e18_per_ohm_m_s": {"300 K": [0.055, 0.55, 5.3, 37], "600 K": [0.049, 0.49, 4.7, 34], "900 K": [0.041, 0.41, 4.0, 31]}, "conductivity_over_relaxation_time_by_axis_1e18_per_ohm_m_s": {"a": {"300 K": [0.011, 0.11, 1.2, 12], "600 K": [0.011, 0.11, 1.2, 12], "900 K": [0.012, 0.12, 1.2, 12]}, "b": {"300 K": [0.12, 1.2, 11, 76], "600 K": [0.1, 1.0, 9.8, 69], "900 K": [0.085, 0.85, 8.2, 60]}, "c": {"300 K": [0.039, 0.39, 3.7, 23], "600 K": [0.033, 0.32, 3.1, 22], "900 K": [0.027, 0.27, 2.6, 20]}}, "fermi_level_above_the_conduction_band_bottom_eV": {"300 K": [-0.1, -0.03, 0.05, 0.24], "600 K": [-0.25, -0.12, 0.01, 0.22], "900 K": [-0.42, -0.24, -0.06, 0.19]}, "conductivity_mass_in_electron_masses": {"300 K": [0.51, 0.51, 0.53, 0.76], "600 K": [0.58, 0.58, 0.6, 0.82], "900 K": [0.68, 0.68, 0.71, 0.91]}, "seebeck_mass_in_electron_masses": {"300 K": [1.2, 1.2, 1.2, 1.5], "600 K": [1.2, 1.2, 1.2, 1.4], "900 K": [1.3, 1.3, 1.3, 1.4]}, "highest_power_factor_over_relaxation_time_1e10_W_per_m_K2_s": {"300 K": 10, "600 K": 27, "900 K": 42}, "doping_at_that_power_factor_per_cm3": {"300 K": 9e+19, "600 K": 3e+20, "900 K": 5e+20}, "seebeck_coefficient_at_that_power_factor_microvolt_per_K": {"300 K": -148, "600 K": -136, "900 K": -158}, "gap_of_these_bands_eV": 2.96}, "structure": {"cell": {"a": 8.525, "b": 4.384, "c": 10.139}, "sites": [["Sn", "4c", 0.1422, 0.25, 0.1489], ["I", "4c", 0.4901, 0.25, 0.83], ["Cl", "4c", 0.357, 0.25, 0.4466]], "relaxed_in": "r²SCAN+rVV10", "starting_structure": "a calculated one from the Materials Project"}, "ground_state": {"method": "r²SCAN+rVV10", "program": "dft", "energy_above_hull_meV_per_atom": 0, "magnetic_order": "none"}, "notes_on_the_results": {"notes": ["The bands are r²SCAN's, corrected by a fit to HSE06's own levels at 38 k-points. Near the edges the fit misses a point that is left out of it by about 2 meV, on average.", "The bands have a gap of 2.96 eV, against a gap of 2.60 eV in r²SCAN with spin–orbit coupling.", "Within 0.3 eV of their bottom, the conduction bands have minima at the zone-boundary point k = (0, 0, 0.5) (one valley, shared by 2 bands), at a point near k = (0.38, 0.23, 0) (4 valleys, 0.19 eV higher) and at a point near k = (0.5, 0.18, 0) (2 valleys, 0.25 eV higher). Here k is in the reciprocal axes of the conventional cell. Valleys with a barrier of under 15 meV between them count as one. Where two bands cross, the interpolation can make the crossing look like a valley.", "The sums count the calculated bands' states within 1.2 eV of the band edges, with BoltzTraP2's limit on the Fermi function's argument (fd._FD_XMAX) set to 60. For the second set, our script finds the mean squared velocity at each energy in bins of 0.005 meV, on up to eight randomly shifted k-meshes.", "BoltzTraP2 interpolated the bands from 637 k-points that symmetry leaves distinct, and misses further points near the edges by about 1 meV. The crystal's lattice planes lie up to 10.1 Å apart, so each k-point near a band edge was put on a line of 12 across the zone, at right angles to those planes. As a check, the sums were repeated with lines of half as many, and with a Fourier series that is smoother from one line to the next, each time with other random shifts. That changes the given tables of Seebeck coefficients and conductivities by 4% or less, with a coefficient's size taken as at least 86 μV/K and at most 500."]}, "run_times": {"this_property": ["r²SCAN single point, 2 runs (12 atoms): 13 s (36 k-points) and 20 s (108 k-points) on 4 vCPUs (AMD EPYC).", "r²SCAN single point with band energies (12 atoms, 36 k-points, bands at 56 k-points): 8 s on 16 vCPUs (AMD EPYC).", "r²SCAN single point with band energies, 4 runs (12 atoms, 36 k-points): from 16 s (bands at 10 k-points) to 21 s (bands at 33 k-points) on 4 vCPUs (AMD EPYC), summing to 74 s.", "r²SCAN+SOC single point with band energies, 7 runs (12 atoms, 36 k-points): from 11 s (bands at 8 k-points) to 41 s (bands at 68 k-points) on 16 vCPUs, summing to 3.4 min.", "Gaussian-process model of a hybrid's correction to the bands, 3 runs: 2 to 3 s each on 4 vCPUs (AMD EPYC), summing to 7 s.", "HSE06+SOC single point with band energies, 3 runs (12 atoms, 12 k-points, light settings): from 64 s (bands at 9 k-points) to 1.8 min (bands at 12 k-points) on 32 vCPUs (AMD EPYC), summing to 4.0 min.", "r²SCAN+SOC single point with band energies, 4 runs (12 atoms, 36 k-points): from 66 s (bands at 85 k-points) to 2.3 min (bands at 84 k-points) on 16 vCPUs (Intel Xeon), summing to 6.2 min.", "BoltzTraP2, band interpolation and Boltzmann transport, 3 runs (12 atoms, 14 bands): from 9 s (495 irreducible k-points) to 15 s (637 irreducible k-points) on 4 vCPUs (AMD EPYC), summing to 37 s.", "BoltzTraP2, band interpolation and search for valleys (12 atoms, 14 bands, 305 irreducible k-points): 3 s on 4 vCPUs (AMD EPYC).", "Together these used 4.9 vCPU-hours."]}}